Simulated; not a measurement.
{"formula": "CrPSeS3", "space_group": "C2/m", "property": "orbital make-up of the electronic states", "method": {"name": "r²SCAN+rVV10, with Löwdin's projections of the states", "program": "our DFT code", "known_error": "In our tests on 61 crystals, our DFT code and VASP agreed within 0.05 eV on a centre and 1 point on a share nine times in ten, but another choice of orbitals often changes a share by 10 to 60% of itself, and typically moves a centre by 0.1 eV, or by 0.3 for an early metal's d and 0.7 for a metal's p."}, "notes": ["Our DFT code projects the states on free atoms' orbitals, made orthogonal by Löwdin's method, and our own script averages over energy, so counts and shares are approximate.", "A shell's centre is the mean energy of the middle 80% of its filled states, over all its element's atoms, and its marks are the means around their 10% and 90% points. Its count includes its share of the bonds, so a formally empty shell has one too.", "Energies are from the valence-band top, and states are counted down to −17 eV. A shell may have gaps between its marks, so its centre is a mean and needn't be a level. Weight in a distant band can pull a mark far out, and the centre too.", "The shares of the highest filled and the lowest empty state are means over any states that are degenerate with them. Those within 0.3 eV can differ, since a flatter band nearby can outweigh that state.", "The rest of the states lies in shells that aren't named, such as most elements' outer s, or in no orbital, as between the atoms. Most metals' empty p shells aren't projected on, so their neighbours' counts and shares take in part of that weight.", "These states are calculated without spin–orbit coupling, which would split Se 4p.", "The remaining notes are on the crystal's structure and ground state.", "Without a U, the gap in r²SCAN+rVV10 of a compound with moments on an open d shell can be several times too narrow.", "r²SCAN+rVV10 can choose the wrong magnetic order, or give one to a crystal that really has none."], "structure": {"cell": {"a": 11.202, "b": 7.388, "c": 6.185, "beta": 90.9}, "sites": [["Cr", "4g", 0, 0.24, 0], ["P", "4i", 0.1979, 0, 0.837], ["Se", "4i", 0.3978, 0, 0.7947], ["S", "4i", 0.1262, 0, 0.1467], ["S", "8j", 0.1347, 0.2312, 0.7042]], "relaxed_in": "r²SCAN+rVV10", "starting_structure": "a calculated one from the Open Quantum Materials Database"}, "values": {"filled_shells": {"Cr 3d": {"electrons_per_atom": 4.7, "centre_eV": -1.97, "lower_mark_eV": -5.0, "upper_mark_eV": -0.6}, "P 3p": {"electrons_per_atom": 2.8, "centre_eV": null, "lower_mark_eV": null, "upper_mark_eV": -3.8}, "Se 4p": {"electrons_per_atom": 4.4, "centre_eV": -2.64, "lower_mark_eV": -6.1, "upper_mark_eV": -0.7}, "S 3p": {"electrons_per_atom": 4.5, "centre_eV": -2.81, "lower_mark_eV": -6.1, "upper_mark_eV": -0.6}}, "shares_within_0.3_eV_of_the_valence_band_top_percent": {"S 3p": 63, "Cr 3d": 23, "Se 4p": 11, "P 3p": 1, "the rest": 3}, "shares_within_0.3_eV_of_the_conduction_band_bottom_percent": {"Cr 3d": 51, "S 3p": 16, "Se 4p": 13, "P 3p": 5, "the rest": 15}, "shares_of_the_highest_filled_state_percent": {"S 3p": 66, "Cr 3d": 22, "Se 4p": 9, "P 3p": 1, "the rest": 2}, "shares_of_the_lowest_empty_state_percent": {"Cr 3d": 48, "Se 4p": 13, "S 3p": 12, "P 3p": 7, "the rest": 20}}, "ground_state": {"method": "r²SCAN+rVV10", "program": "our DFT code", "energy_above_hull_meV_per_atom": 0, "magnetic_order": "antiferromagnetic"}, "notes_on_the_results": {"notes": ["Part of P 3p lies far down, among the s bands, which pull its lower mark down to −13.3 eV, and can pull its centre too, which comes out at −7.62 eV, so neither is given as a value."]}, "run_times": {"this_property": ["Our DFT code, r²SCAN+rVV10 single point with density of states (24 atoms, 48 k-points, 360-point k-mesh for the density of states, spin-polarised): 75 s on 16 vCPUs (AMD EPYC)."]}}